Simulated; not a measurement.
{"formula": "Fr2HgF6", "space_group": "Fm-3m", "property": "refractive index and optical absorption", "method": {"name": "r²SCAN by independent particles, moved to HSE06's gap, without excitons, local fields, phonons or spin–orbit coupling", "program": "dft", "known_error": "We have no test on magnets, and in our tests on 54 other crystals with direct gaps over 1.2 eV, it missed the refractive index measured below the gap by 3% on average."}, "notes": ["The onsets share the error of HSE06's gap. We have no test on such magnets, and in our tests on 44 magnetic insulators of 3d metals HSE06 missed the measured gap by 0.7 eV on average.", "The remaining notes are on the crystal's structure and ground state.", "Nearly all the compounds of Fr from which the hull is built are copies of like elements' compounds, so a missing competing phase is likelier than usual.", "The gap of a halide in r²SCAN is typically 25 to 35% too narrow, by our tests.", "r²SCAN can choose the wrong magnetic order, or give one to a crystal that really has none."], "caution": "Some of these results are doubtful; see the notes after them.", "structure": {"cell": {"a": 9.336}, "sites": [["Fr", "8c", 0.25, 0.25, 0.25], ["Hg", "4a", 0, 0, 0], ["F", "24e", 0.2226, 0, 0]], "relaxed_in": "r²SCAN", "starting_structure": "a guess, made by putting other elements into another crystal's structure, with its cell estimated from like compounds, by learned potentials and a fit to DFT's volumes"}, "values": {"refractive_index_at_long_wavelengths": 1.71, "electronic_permittivity": 2.92, "refractive_index_at_589_nm": 1.79, "abbe_number": null, "onset_of_direct_absorption_at_1_per_μm_eV": 2.66, "onset_above_band_gap_eV": 0.08, "onset_of_direct_absorption_at_10_per_μm_eV": 3.68, "direct_absorption_at_589_nm_per_μm": 0, "efficiency_of_an_ideal_solar_cell_0.5_μm_thick_by_direct_absorption_percent": 4.4}, "ground_state": {"method": "r²SCAN", "program": "dft", "energy_above_hull_meV_per_atom": 0, "magnetic_order": "antiferromagnetic"}, "notes_on_the_results": {"notes": ["Every transition is moved up by 1.34 eV, which makes the least direct gap 2.63 eV, as in HSE06. The band gap in HSE06 is 2.59 eV, and without phonons nothing is absorbed between the two.", "The transition across r²SCAN's least direct gap is weak: its Kane energy 2|p|²/m is 0.02 eV, as a mean over polarisations. The first transition at that point whose mean Kane energy is 1 eV or more lies 2.20 eV higher.", "The polarisations' onsets lie close together: their spread, from where one reaches 1 per μm to where all do, is 0.06 eV.", "Up to 10 eV, the mean ε₂, smoothed by 0.1 eV, has peaks of 0.31 at 2.8 eV, 3.9 at 3.8 eV, 10 at 4.8 eV and 1.6 at 9.4 eV.", "The mean index rises by 0.0989 from 656 to 486 nm, for an Abbe number of 8.0, which doesn't count, since the crystal absorbs at or near those wavelengths.", "Sunlight (AM1.5G) offers 5.2 mA/cm² above the band gap of 2.59 eV, of which a film 500 nm thick on a mirror, with no reflection at its front, absorbs 2.1. With only the radiative loss of a perfect absorber with that gap, a film's efficiency would be 4.4%. That is as uncertain as the absorption near the edge.", "The shift exceeds the gap that it corrects, so the strength of the absorption near the edge is uncertain. Where that absorption is strong, the index is uncertain too, even at long wavelengths. In a magnet one shift for all transitions is crude, and those within an ion's own shell, which colour many such crystals, are missing. Its magnetic order, with its orbitals, has less symmetry than the given structure, and so adds to any difference between polarisations. Domains, or warmth, would average that part out. If p, d or f levels of Hg form a band edge, spin–orbit coupling mixes them, which can brighten a weak or forbidden transition, though not one that parity forbids.", "The order of its spins splits polarisations that the given structure makes alike, so the spread of the onsets is unsure, and the birefringence may owe something to that order."]}, "run_times": {"this_property": ["HSE06 single point with band energies (18 atoms, 8 k-points, bands at 3 k-points, spin-polarised): 11 s on 32 vCPUs (AMD EPYC).", "r²SCAN single point with independent-particle optics, 2 runs (18 atoms, 108 k-points, spin-polarised): 19 s (1 k-point for the optics, 27 empty bands) and 3.5 min (76 empty bands, k·p interpolation between the k-points) on 16 vCPUs (AMD EPYC).", "Together these used 67 vCPU-minutes."]}}